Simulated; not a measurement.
{"formula": "Ni7Ir3", "space_group": "C2/m", "property": "magnetocrystalline anisotropy and orbital moments", "method": {"name": "r²SCAN with spin–orbit coupling, in the projected form, by second variation, summed by tetrahedra, without the spins' canting", "program": "dft", "known_error": "On 20 ferromagnetic metals in our tests, given their measured structures and orders, it had the measured easy direction for 16 and the anisotropy constant within a factor of two for 10, but another order can reverse its sign. r²SCAN has no unique form for spins that can tilt. On 60 random magnets with small cells, in the DFT code but with smearing, older PAW data and coarser k-meshes, the spin–orbit part in its multicollinear form, which we trust less, differed from the projected form's by a median of 21%, and had the other sign for 6."}, "notes": ["The anisotropy field is 2K/M, the magnetic hardness is √(K/μ₀M²), and the bound on the energy product is for a coercivity as large as that field.", "With so heavy an element, second variation can be a third off a self-consistent result.", "The anisotropy is for 0 K, and includes the dipolar energy. We haven't tested the orbital moments against measurements.", "An element's sites are numbered as they come in the structure.", "The remaining notes are on the crystal's structure and ground state.", "The magnetic orders were compared without spin–orbit coupling, which is strong on Ir, and can change which is lowest.", "r²SCAN can give a metal moments that are too large, or that the real one lacks, and can choose the wrong order."], "structure": {"cell": {"a": 13.015, "b": 3.624, "c": 5.121, "beta": 101}, "sites": [["Ni", "2a", 0, 0, 0], ["Ni", "4i", 0.1992, 0, 0.5971], ["Ni", "4i", 0.4015, 0, 0.1999], ["Ni", "4i", 0.4028, 0, 0.7014], ["Ir", "2c", 0, 0, 0.5], ["Ir", "4i", 0.1994, 0, 0.1064]], "relaxed_in": "r²SCAN", "starting_structure": "a calculated one from the Alexandria database"}, "values": {"anisotropy_constant_MJ_per_m3": 11.9, "anisotropy_energy_meV_per_magnetic_atom": 0.88, "easy_axis": "[0.37 0 1]", "hard_axis": "b", "direction_is_clear_of_the_k_point_error": true, "anisotropy_field_T": 37, "magnetic_hardness_parameter": 4.79, "bound_on_the_energy_product_kJ_per_m3": 129, "spin_magnetisation_T": 0.81, "orbital_moments_μB": {"spins along [0.37 0 1]": {"Ni1": 0.066, "Ni2": 0.061, "Ni3": 0.065, "Ni4": 0.034, "Ir1": 0.189, "Ir2": 0.115}, "spins along [−0.43 0 1]": {"Ni1": 0.071, "Ni2": 0.041, "Ni3": 0.022, "Ni4": 0.06, "Ir1": 0.194, "Ir2": 0.136}}}, "ground_state": {"method": "r²SCAN", "program": "dft", "energy_above_hull_meV_per_atom": 50, "magnetic_order": "ferromagnetic"}, "notes_on_the_results": {"notes": ["Spin–orbit coupling is added to the collinear state by second variation. In r²SCAN the spin moments within atomic spheres are Ni1 0.94, Ni2 0.91, Ni3 0.92, Ni4 0.89, Ir1 0.81, Ir2 0.69 μB. The magnetic atoms are taken to be those of Ni1, Ni2, Ni3, Ni4, Ir1 and Ir2.", "The easiest direction is [0.37 0 1]. Spins along [−0.43 0 1] cost 0.88 meV per magnetic atom more, and along b, the hardest, 1.14. The barrier between the first two is K = 11.86 MJ/m³, to within about 0.31 from the k-points and how they are summed.", "In meV per magnetic atom, the energy along [−0.43 0 1] less that along [0.37 0 1] is made of +0.89 from spin–orbit coupling in second variation with smearing, −0.02 from removing the smearing and +0.00 from the dipolar fields between the atoms (without a sample's shape). Half the change in each element's spin–orbit energy is Ni −0.05, Ir +0.77. That splits what two elements cause together equally between them, and would add up to the first part if second order were exact.", "Orbital moments are means over a site's atoms, projected on orthogonalised (Löwdin) atomic orbitals, in second variation, and positive where parallel to the atom's spin.", "The dipolar part is summed over the spin density of the run without spin–orbit coupling. It leaves out each atom's field on itself, taking an atom to be all the points that lie nearest to it.", "In its projected form, r²SCAN sees the spin density only along the direction that is being tested, so a tilt of the spins away from that direction has no exchange field. Symmetry lets the spins cant when they lie along some of these directions. The projected form leaves out the energy of that canting, which can exceed the whole anisotropy, and reverse its sign.", "The finest k-mesh has 3,072 points. The directions' energies are summed on it by tetrahedra, which have no smearing but converge more slowly with the k-mesh. The density, the spin and orbital moments and the elements' shares have a Gaussian smearing of 0.1 eV. The PAW data and the cutoff, of 627 eV, are the defaults of the DFT code."]}, "run_times": {"this_property": ["r²SCAN single point (10 atoms, 384 k-points, spin-polarised): 39 s on 8 vCPUs (Intel Xeon).", "NumPy and SciPy, dipolar sum over the spin density: 4 s on 8 vCPUs (Intel Xeon).", "r²SCAN single point with force-theorem magnetic anisotropy, continued from the converged state (10 atoms, 384 k-points, 3,072-point k-mesh for the non-self-consistent bands, spin-polarised): 6.8 min on 8 vCPUs (Intel Xeon).", "Together these used 60 vCPU-minutes."]}}